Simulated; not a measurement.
{"formula": "C10H18Cu3N4O16P4", "space_group": "P-1", "property": "refractive index and optical absorption", "method": {"name": "r²SCAN+rVV10 by independent particles, moved to HSE06's gap, without excitons, local fields, phonons or spin–orbit coupling", "program": "dft", "known_error": "We have no test on magnets, and in our tests on 54 other crystals with direct gaps over 1.2 eV, it missed the refractive index measured below the gap by 3% on average."}, "notes": ["The onsets share the error of HSE06's gap. In our tests on nine magnetic oxides of copper, HSE06's gap was always wider than the measured one, by 1.4 eV on average.", "Coordinates of k are in the reciprocal axes of the conventional cell.", "The remaining notes are on the crystal's structure and ground state.", "r²SCAN binds monovalent Cu in oxides too weakly against divalent Cu and the metal, by about 0.1 eV for each Cu atom in our test against measurement. So it makes Cu₂O unstable against CuO and Cu, though the real one is stable.", "Without a U, the gap in r²SCAN+rVV10 of a compound with moments on an open d shell can be several times too narrow.", "r²SCAN+rVV10 can choose the wrong magnetic order, or give one to a crystal that really has none."], "caution": "Some of these results are doubtful; see the notes after them.", "values": {"refractive_index_at_long_wavelengths": 1.71, "electronic_permittivity": 2.92, "refractive_index_at_589_nm": 1.73, "refractive_index_at_589_nm_by_polarisation": {"at 27° from a": 1.62, "at 25° from b": 1.78, "at 57° from c": 1.8}, "birefringence_at_long_wavelengths": 0.154, "birefringence_at_589_nm": 0.173, "abbe_number": 34, "onset_of_direct_absorption_at_1_per_μm_eV": 3.82, "onset_above_band_gap_eV": 0.09, "onset_of_direct_absorption_at_10_per_μm_eV": 3.87, "direct_absorption_at_589_nm_per_μm": 0, "efficiency_of_an_ideal_solar_cell_0.5_μm_thick_by_direct_absorption_percent": 0.2}, "structure": {"cell": {"a": 7.274, "b": 8.136, "c": 9.509, "alpha": 105.23, "beta": 107.3, "gamma": 100.9}, "sites": [["N", "2i", 0.143, 0.4171, 0.9035], ["N", "2i", 0.2704, 0.6326, 0.8377], ["H", "2i", -0.0199, 0.0033, 0.6933], ["H", "2i", 0.0438, 0.5655, 0.6126], ["H", "2i", 0.1119, 0.724, 0.3116], ["H", "2i", 0.1266, 0.3387, 0.971], ["H", "2i", 0.2138, 0.0575, 0.7314], ["H", "2i", 0.3081, 0.5825, 0.5223], ["H", "2i", 0.3108, 0.8918, 0.8476], ["H", "2i", 0.4085, 0.6232, 0.0679], ["H", "2i", 0.4755, 0.1539, 0.0379], ["Cu", "1a", 0, 0, 0], ["Cu", "2i", 0.4188, 0.2455, 0.5675], ["C", "2i", 0.0192, 0.3891, 0.7537], ["C", "2i", 0.0981, 0.5267, 0.7129], ["C", "2i", 0.2932, 0.5649, 0.9527], ["C", "2i", 0.4006, 0.7989, 0.8493], ["C", "2i", 0.4841, 0.7833, 0.718], ["P", "2i", 0.3357, 0.3491, 0.2735], ["P", "2i", 0.3786, 0.9907, 0.2633], ["O", "2i", 0.1111, 0.032, 0.7751], ["O", "2i", 0.1539, 0.2487, 0.1225], ["O", "2i", 0.2137, 0.9098, 0.1015], ["O", "2i", 0.2933, 0.3667, 0.4254], ["O", "2i", 0.2953, 0.0212, 0.3959], ["O", "2i", 0.3286, 0.7122, 0.5655], ["O", "2i", 0.4345, 0.5296, 0.2682], ["O", "2i", 0.4723, 0.1198, 0.7179]], "relaxed_in": "r²SCAN+rVV10", "starting_structure": "a measured one from the Crystallography Open Database"}, "ground_state": {"method": "r²SCAN+rVV10", "program": "dft", "energy_above_hull_meV_per_atom": 209, "magnetic_order": "ferrimagnetic", "kind_of_order_is_decided_in_this_method": false}, "notes_on_the_results": {"notes": ["Every transition is moved up by 2.00 eV, which makes the least direct gap 3.82 eV, as in HSE06. The band gap in HSE06 is 3.73 eV, and without a phonon or the flip of a spin nothing is absorbed between the two.", "The transition across r²SCAN+rVV10's least direct gap, at a point near k = (−0.45, 0.43, 0.3), is weak: its Kane energy 2|p|²/m is 0.04 eV, as a mean over polarisations. No transition at that point up to 3.0 eV higher has a mean Kane energy of 1 eV. But absorption is strong just above that gap, so the transition across the least direct gap doesn't describe the edge.", "Some polarisation reaches 1 per μm at 3.82 eV, and at 4.22 eV all of them do, a spread of 0.40 eV. The first polarisation lies at 54° from b and the last at 38° from a, 77° apart.", "Up to 11 eV, the mean ε₂, smoothed, has 5 peaks, of which the lowest in energy and the most prominent are 0.49 at 3.9 eV, 0.66 at 4.4 eV, 1.2 at 7.0 eV and 1.9 at 8.0 eV.", "The shift exceeds the gap that it corrects, so the strength of the absorption near the edge is uncertain. Where that absorption is strong, the index is uncertain too, even at long wavelengths. In a magnet one shift for all transitions is crude, and those within an ion's own shell, which colour many such crystals, are missing. Local fields would lower the index and the absorption most for light polarised perpendicular to its layers. In our tests on four layered semiconductors, that index less the one within the layers was 0.2 to 0.6 too high, so a large birefringence may be half the real one, and a small one many times too small or of the wrong sign.", "The remaining notes are on the crystal's structure and ground state.", "The magnetic order is undecided, since the lowest states are too close to rank with confidence."]}, "run_times": {"this_property": ["HSE06 single point with band energies (55 atoms, 18 k-points, bands at 8 k-points, spin-polarised): 2.3 min on 16 vCPUs (AMD EPYC).", "r²SCAN+rVV10 single point with independent-particle optics, 2 runs (55 atoms, 96 k-points, spin-polarised): 3.4 min (1 k-point for the optics, 70 empty bands) and 31 min (126 empty bands) on 16 vCPUs (AMD EPYC).", "Together these used 9.9 vCPU-hours."]}}